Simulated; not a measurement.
{"formula": "RbAmI6", "space_group": "P-1", "property": "relaxed structure and formation energy", "method": {"name": "r²SCAN+rVV10", "program": "dft", "known_error": "On compounds of Pa to Cm in our tests, with or without rVV10, it missed over 50 measured formation enthalpies by 0.07 to 0.08 eV per atom and 147 volumes by 2.2% on average. Its competing phases and elements may have used any of our builds. Put on one zero, their energies agreed within 0.13 meV per atom in nine of ten, but about one magnetic run in fifty ended in another state."}, "notes": ["DFT took every step of the relaxation. No distortion of lower symmetry was looked for, except any that an order of spins or orbitals brings, so the crystal may be unstable against one.", "The values with spin–orbit coupling rest on a further run, with no atom moved and the spins started along c. All the others leave it out. With Pa to Cm we haven't tested the coupling's effect on the formation energy against measurement, and it can differ much between functionals and between programs.", "The hull is built from a list of measured and predicted phases of these elements, in the same method. Most of those were relaxed by a learned potential and then loosely by DFT, which in a few left the potential's cell as it was.", "In our tests the cohesive energies of Th to Cm missed by up to 1 eV per atom.", "The density takes Am's mass number as 243.", "A label such as I1 counts that element's sites, in the structure's order.", "Nearly all the compounds of Am from which the hull is built are copies of like elements' compounds, so a missing competing phase is likelier than usual.", "A partly filled 5f shell has several states in r²SCAN, and a calculation can end in one that is up to 0.1 eV per atom above the lowest, with another gap and another ranking of the magnetic orders. An order of the 5f electrons can distort a crystal far more here than it really does: in our tests it strained a cubic one by 3.5%. In our tests against measurement, r²SCAN bound trivalent americium too weakly, by about 0.8 eV for each Am atom, and tetravalent by 0.4. So it can make americium divalent where it really isn't.", "The moments on americium are the spins alone, without the orbital moment, which opposes the spin and is usually as large or larger. The real moments on americium, and their order, may be quite different, or they may vanish.", "Americium has no stable isotope, so this crystal is radioactive.", "Its two gaps alone don't show whether spin–orbit coupling has inverted the bands.", "r²SCAN+rVV10 can choose the wrong magnetic order, or give one to a crystal that really has none."], "caution": "Some of these results are doubtful; see the notes after them.", "structure": {"cell": {"a": 6.15, "b": 7.522, "c": 7.675, "alpha": 78, "beta": 77.28, "gamma": 85.66}, "sites": [["Rb", "1a", 0, 0, 0], ["Am", "1h", 0.5, 0.5, 0.5], ["I", "2i", 0.047, 0.6138, 0.7258], ["I", "2i", 0.3198, 0.1206, 0.4445], ["I", "2i", 0.484, 0.7268, 0.1275]], "relaxed_in": "r²SCAN+rVV10", "before_relaxation": {"source": "a guess, made by putting other elements into a known structure and scaling its cell", "space_group": "C2/m", "cell": {"a": 8.684, "b": 12.569, "c": 7.523, "beta": 106.1}, "sites": [["Rb", "2a", 0, 0, 0], ["Am", "2d", 0, 0.5, 0.5], ["I", "4i", 0.2368, 0, 0.656], ["I", "8j", 0.1543, 0.3386, 0.7551]]}}, "values": {"formation_energy_eV_per_atom": -1.06, "energy_above_hull_meV_per_atom": 71, "cohesive_energy_eV_per_atom": 2.58, "band_gap_eV": 0.13, "gap_is_direct": false, "least_direct_gap_eV": 0.22, "density_g_per_cm3": 5.35, "volume_Å3_per_atom": 42.33, "magnetic_order": "ferromagnetic", "kind_of_order_is_decided_in_this_method": false, "net_moment_μB_per_formula_unit": 6.0, "formation_energy_with_spin_orbit_eV_per_atom": -1.054, "band_gap_with_spin_orbit_eV": 0.08, "dimensions_of_bonding": 3, "is_polar": false, "nearest_neighbours_Å": {"I–I": 2.92, "Am–I": 3.03, "Rb–I": 3.68}, "neighbours": {"Rb": "8 I at 3.68 to 4.22 Å [4 more I at 4.57 to 4.66 Å]", "Am": "6 I (2 at 3.03, 2 at 3.10 and 2 at 3.28 Å) [AmI₆ octahedron, angles 79 to 101°]", "I1": "1 Am at 3.10 Å, 1 I at 3.21 Å and 1 Rb at 3.89 Å", "I2": "2 I at 2.92 and 3.21 Å, 1 Am at 3.28 Å and 1 Rb at 4.22 Å", "I3": "1 Am at 3.03 Å and 2 Rb at 3.68 and 3.75 Å"}, "lowest_mixture_of_other_formulas": [{"formula": "AmI3", "space_group": "Cmcm", "share_of_atoms": 0.5, "formation_energy_eV_per_atom": -1.357, "structure_is_by_analogy": true}, {"formula": "RbI3", "space_group": "Pnma", "share_of_atoms": 0.5, "formation_energy_eV_per_atom": -0.905, "structure_is_from": "the Materials Project"}], "energy_above_that_mixture_meV_per_atom": 71}, "notes_on_the_results": {"notes": ["The crystal's relaxation began in space group C2/m with 8 atoms in the primitive cell, and didn't keep that symmetry.", "The formation energy is relative to bcc Rb, double hcp Am (antiferromagnetic in r²SCAN+rVV10, unlike the real metal) and solid I₂.", "Another structure of this formula, one built by analogy with a form of LiUI₆, in space group C2, lies 74 meV per atom above the crystal.", "The magnetic order is undecided, since the lowest states are too close to rank with confidence.", "The gap depends on the order: in r²SCAN+rVV10 and on the same k-points, another state, with opposed spins and no net moment, has a gap that is 0.10 eV wider.", "The band gap is indirect, from a point near k = (0.25, 0, 0.04) to a point near k = (0.19, 0.39, −0.22). Both edges of the gap belong to the majority spin. The least direct gap within one spin lies at Γ. r²SCAN puts the filled 5f levels of americium too high and the empty ones too low, so the real gap may be much wider than r²SCAN's, as it was by 1.5 to 2 eV in our tests of three dioxides. Here k is in the reciprocal axes of the conventional cell."]}, "run_times": {"relaxation_and_ground_state": ["r²SCAN+rVV10 single point, 5 runs (8 atoms, spin-polarised): from 52 s (48 k-points, light settings) to 1.8 min (60 k-points, light settings) on 4 vCPUs (Intel Xeon), summing to 7.0 min.", "r²SCAN+rVV10 single point, 18 runs (spin-polarised): from 21 s (8 atoms, 60 k-points, light settings) to 5.3 min (32 atoms, 16 k-points, light settings) on 16 vCPUs (Intel Xeon), summing to 25 min.", "r²SCAN+rVV10 single point (32 atoms, 96 k-points, spin-polarised): 17 min on 32 vCPUs (Intel Xeon).", "r²SCAN+rVV10 relaxation, 14 runs (spin-polarised): from 2.3 min (8 atoms, 135 k-points, 2 steps) to 29 min (16 atoms, 60 k-points, 19 steps) on 16 vCPUs (Intel Xeon), summing to 2.9 h.", "r²SCAN+rVV10 relaxation, unfinished (32 atoms, 32 k-points, spin-polarised): 5.0 h on 16 vCPUs (Intel Xeon).", "r²SCAN+rVV10 relaxation, unconverged (16 atoms, 72 k-points, spin-polarised, 30 steps): 57 min on 16 vCPUs (Intel Xeon).", "r²SCAN+rVV10 single point with band energies, 4 runs (8 atoms, spin-polarised): from 36 s (36 k-points, bands at 20 k-points) to 2.6 min (120 k-points, bands at 216 k-points) on 16 vCPUs (Intel Xeon), summing to 6.1 min.", "r²SCAN+rVV10+SOC single point with band energies, 2 runs (8 atoms, 36 k-points): 2.6 min (bands at 20 k-points) and 9.9 min (with a search for the band edges over many further k-points) on 16 vCPUs (AMD EPYC).", "Together these used 162 vCPU-hours."]}}